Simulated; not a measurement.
{"formula": "C4H7ClN2Na2O4S", "space_group": "Imma", "property": "Seebeck coefficient against doping and temperature", "of": {"carriers": "holes"}, "method": {"name": "Boltzmann equation at a constant relaxation time, on r²SCAN's bands with spin–orbit coupling and without rVV10", "program": "The DFT code and BoltzTraP2 26.3.1", "known_error": "In our only tests with gaps over 1 eV in r²SCAN, on three oxides and TiCoSb, whose gaps reach 2.2 eV, it fell short of all 14 measured coefficients, typically by a third. Our checks add no k-points between the lines that a note describes, so a value can occasionally be off by several times what they show, above all where many bands cross near an edge, as in a supercell."}, "notes": ["Each mass is that of one parabolic band with as many holes and the same conductivity or Seebeck coefficient.", "While one sign of carrier conducts, the coefficient depends on how the relaxation time changes with energy, and not on its length. The second set of values has scattering in proportion to the density of states, which in doped crystals missed measurements by more, nearly always falling short, and sometimes had the wrong sign.", "The highest power factor is sought among the dopings of 10¹⁷ to 10²¹ per cm³ that give the coefficient the carriers' own sign, and leave the Fermi level within 0.5 eV of the gap.", "Doping only moves the Fermi level in the static crystal's bands, which is crude at 10²¹ per cm³. Phonon drag and polarons are left out, and whether the crystal can be so doped or so heated isn't calculated.", "The remaining notes are on the crystal's structure and ground state.", "The gap in r²SCAN+rVV10 is typically 20 to 30% too narrow, by our tests."], "caution": "Some of these results are doubtful; see the notes after them.", "structure": {"cell": {"a": 6.419, "b": 16.696, "c": 8.745}, "sites": [["Na", "8g", 0.25, 0.0061, 0.25], ["C", "4e", 0, 0.25, 0.0371], ["C", "4e", 0, 0.25, 0.3585], ["C", "8h", 0, 0.1773, 0.279], ["O", "8h", 0, 0.0812, 0.6475], ["O", "8h", 0, 0.1078, 0.3363], ["N", "8h", 0, 0.1816, 0.1198], ["H", "4e", 0, 0.25, 0.4821], ["H", "8h", 0, 0.0964, 0.539], ["H", "8h", 0, 0.1307, 0.7064], ["H", "8h", 0, 0.1284, 0.0616], ["S", "4e", 0, 0.25, 0.8459], ["Cl", "4a", 0, 0, 0]], "relaxed_in": "r²SCAN+rVV10", "starting_structure": "a measured one from the Crystallography Open Database"}, "values": {"net_doping_per_cm3": [1e+18, 1e+19, 1e+20, 1e+21], "seebeck_coefficient_microvolt_per_K": {"300 K": [660, 461, 263, 69], "600 K": [708, 510, 311, 109], "900 K": [732, 533, 334, 131]}, "seebeck_coefficient_with_scattering_by_density_of_states_microvolt_per_K": {"300 K": [661, 463, 266, 96], "600 K": [733, 535, 337, 143], "900 K": [759, 561, 362, 157]}, "seebeck_coefficient_by_axis_microvolt_per_K": {"a": {"300 K": [669, 470, 272, 77], "600 K": [716, 518, 318, 114], "900 K": [737, 538, 339, 133]}, "b": {"300 K": [632, 434, 232, -12], "600 K": [666, 468, 268, 85], "900 K": [911, 714, 526, 454]}, "c": {"300 K": [612, 413, 211, -38], "600 K": [635, 436, 235, -1], "900 K": [669, 471, 271, 88]}}, "conductivity_over_relaxation_time_1e18_per_ohm_m_s": {"300 K": [0.0081, 0.081, 0.8, 6.6], "600 K": [0.0069, 0.069, 0.68, 6.1], "900 K": [0.0063, 0.063, 0.62, 5.7]}, "conductivity_over_relaxation_time_by_axis_1e18_per_ohm_m_s": {"a": {"300 K": [0.02, 0.2, 2.0, 19], "600 K": [0.019, 0.19, 1.9, 17], "900 K": [0.018, 0.18, 1.7, 16]}, "b": {"300 K": [2.5e-06, 2.5e-05, 0.00024, 0.0012], "600 K": [1.5e-06, 1.5e-05, 0.00015, 0.00083], "900 K": [1.7e-06, 1.7e-05, 0.00017, 0.0018]}, "c": {"300 K": [0.0039, 0.039, 0.37, 1.3], "600 K": [0.0021, 0.02, 0.19, 0.85], "900 K": [0.0013, 0.013, 0.13, 0.7]}}, "fermi_level_below_the_valence_band_top_eV": {"300 K": [-0.15, -0.09, -0.03, 0.07], "600 K": [-0.34, -0.22, -0.09, 0.07], "900 K": [-0.53, -0.35, -0.17, 0.05]}, "conductivity_mass_in_electron_masses": {"300 K": [3.5, 3.5, 3.5, 4.3], "600 K": [4.1, 4.1, 4.1, 4.6], "900 K": [4.5, 4.5, 4.5, 5.0]}, "seebeck_mass_in_electron_masses": {"300 K": [3.6, 3.6, 3.5, 2.4], "600 K": [2.6, 2.6, 2.6, 2.0], "900 K": [2.1, 2.1, 2.1, 1.7]}, "highest_power_factor_over_relaxation_time_1e10_W_per_m_K2_s": {"300 K": 6.6, "600 K": 9.5, "900 K": 11}, "doping_at_that_power_factor_per_cm3": {"300 K": 3e+20, "600 K": 4e+20, "900 K": 5e+20}, "seebeck_coefficient_at_that_power_factor_microvolt_per_K": {"300 K": 181, "600 K": 187, "900 K": 190}, "gap_of_these_bands_eV": 3.15}, "ground_state": {"method": "r²SCAN+rVV10", "program": "dft", "energy_above_hull_meV_per_atom": 73, "magnetic_order": "none"}, "notes_on_the_results": {"notes": ["The bands have a gap of 3.15 eV, against a gap of 3.15 eV without spin–orbit coupling.", "Within 0.3 eV of their top, the valence bands have maxima at the zone-boundary point k = (0, 1, 0) (one valley). Here k is in the reciprocal axes of the conventional cell. Valleys with a barrier of under 15 meV between them count as one. Where two bands cross, the interpolation can make the crossing look like a valley.", "The sums count the calculated bands' states within 1.2 eV of the band edges, with BoltzTraP2's limit on the Fermi function's argument (fd._FD_XMAX) set to 60. For the second set, our script finds the mean squared velocity at each energy in bins of 0.005 meV, on up to eight randomly shifted k-meshes.", "BoltzTraP2 interpolated the bands from 164 k-points that symmetry leaves distinct, and misses further points near the edges by about 1 meV. The crystal's lattice planes lie up to 8.3 Å apart, so each k-point near a band edge was put on a line of 16 across the zone, at right angles to those planes. As a check, the sums were repeated with lines of half as many, and with a Fourier series that is smoother from one line to the next, each time with other random shifts. That changes the given tables of Seebeck coefficients and conductivities by 4% or less, with a coefficient's size taken as at least 86 μV/K and at most 500.", "The values without an axis are for grains of all orientations side by side. It can conduct under 5% as well along b and along c as it does at best, so the coefficient there is of little use."]}, "run_times": {"this_property": ["r²SCAN single point (42 atoms, 24 k-points): 13 s on 4 vCPUs (AMD EPYC).", "r²SCAN single point (42 atoms, 96 k-points): 10 s on 16 vCPUs (AMD EPYC).", "r²SCAN single point with band energies (42 atoms, 24 k-points, bands at 46 k-points): 16 s on 16 vCPUs (AMD EPYC).", "r²SCAN single point with band energies (42 atoms, 24 k-points, bands at 4 k-points): 13 s on 4 vCPUs (AMD EPYC).", "r²SCAN+SOC single point with band energies, 2 runs (42 atoms, 24 k-points): 40 s (bands at 22 k-points) and 80 s (bands at 80 k-points) on 16 vCPUs.", "r²SCAN+SOC single point with band energies (42 atoms, 24 k-points, bands at 96 k-points): 2.4 min on 16 vCPUs (Intel Xeon).", "BoltzTraP2, band interpolation and Boltzmann transport, 3 runs (42 atoms, 9 bands): from 9 s (164 irreducible k-points) to 10 s (86 irreducible k-points) on 4 vCPUs (AMD EPYC), summing to 28 s.", "BoltzTraP2, band interpolation and search for valleys (42 atoms, 9 bands, 74 irreducible k-points): 2 s on 4 vCPUs (AMD EPYC).", "Together these used 81 vCPU-minutes."]}}